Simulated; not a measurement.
{"series": "Binding of L, with a charge of 0, to give Mo(III) with 1 × L, at a net charge of +3", "what_changes": "the ligand L", "about": "These values are gathered from the members' own records, and the series may have further members that aren't given here. A pair of members is compared in the methods that have both. The methods disagree on it if two put it in opposite orders, each by more than any stated margin, and it's otherwise too close to tell if one is within that margin. Signs are counted likewise. A percentage is null where the mean size is within the margin. Agreement between methods doesn't show that they're right.", "quantities": [{"quantity": "log₁₀ K of binding, with 12 outer waters", "methods_and_checks": ["Single points in def2-TZVPD and SMD water, with any CCSD(T) in a local approximation (DLPNO) and near its basis limit, on B3LYP-D4's structures and vibrations of the lowest forms that a learned potential proposed, at 25 °C. Any CCSD(T) has ωB97M-V's outer waters. All methods share their arrangements, which scatter by about 6 kJ/mol a solute, so small differences between members may be chance. Against 553 binding constants that were measured, or follow from measured constants, ωB97M-V's values with 12 outer waters were 2.5 powers of ten off on average (50% of their mean size), with a mean error of +1.8. The other methods' average misses were: PBE0-D3(BJ) 3.3, r²SCAN-D4 2.9, CCSD(T) 2.5 (on 131). Between like-charged cases that differ only in the ion or the ligand, the 2741 changes were off by 67% of their measured mean size, and 92% of the 1754 of a power of ten or more had the right sign. Within one oxidation state, the 2708 changes were off by 67% of their measured mean size, and 92% of the 1736 of a power of ten or more had the right sign. The check of ωB97M-V, whose marks were 2 powers of ten, 50% and 85%, was missed."], "members": [{"member": "ammonia, as NH₃", "note": "[Mo(H₂O)₆]³⁺ + NH₃ ⇌ [Mo(NH₃)(H₂O)₅]³⁺ + H₂O.", "ωB97M-V": 7.6, "PBE0-D3(BJ)": 8.4, "r²SCAN-D4": 7.5}, {"member": "hydroxylamine, as NH₂OH", "note": "[Mo(H₂O)₆]³⁺ + NH₂OH ⇌ [Mo(NH₂OH)(H₂O)₅]³⁺ + H₂O.", "ωB97M-V": 4.5, "PBE0-D3(BJ)": 5.2, "r²SCAN-D4": 4.9}], "agreement": {"margin": 0.5, "all methods": {"on_each_member's_sign": {"agree": 2, "disagree": 0}, "on_each_pair's_order": {"agree": 1, "disagree": 0}}, "PBE0-D3(BJ) against ωB97M-V": {"on_each_member's_sign": {"agree": 2, "disagree": 0}, "on_each_pair's_order": {"agree": 1, "disagree": 0}, "mean_difference": 0.75, "mean_absolute_difference_as_percent_of_the_mean_size": 12.4, "mean_absolute_difference_in_changes_between_members_as_percent_of_their_mean_size": 3.2}, "r²SCAN-D4 against ωB97M-V": {"on_each_member's_sign": {"agree": 2, "disagree": 0}, "on_each_pair's_order": {"agree": 1, "disagree": 0}, "mean_difference": 0.15, "mean_absolute_difference_as_percent_of_the_mean_size": 4.1, "mean_absolute_difference_in_changes_between_members_as_percent_of_their_mean_size": 16.1}}}, {"quantity": "log₁₀ K of binding, with no outer waters", "methods_and_checks": ["Single points in def2-TZVPD and SMD water, with any CCSD(T) in a local approximation (DLPNO) and near its basis limit, on B3LYP-D4's structures and vibrations of the lowest forms that a learned potential proposed, at 25 °C. Each species' form was chosen by ωB97M-V, allowing for outer waters, and so needn't be its lowest without them, or in another method. Against 553 binding constants that were measured, or follow from measured constants, ωB97M-V's values with no outer waters were 9.3 powers of ten off on average (185% of their mean size), with a mean error of +9.3. The other methods' average misses were: PBE0-D3(BJ) 10.0, r²SCAN-D4 10.1, LC-ωPBE-D3(BJ) 10.4, CCSD(T) 9.1 (on 188). Between like-charged cases that differ only in the ion or the ligand, the 2741 changes were off by 121% of their measured mean size, and 93% of the 1754 of a power of ten or more had the right sign. Within one oxidation state, the 2708 changes were off by 120% of their measured mean size, and 93% of the 1736 of a power of ten or more had the right sign. The check of ωB97M-V, whose marks were 2 powers of ten, 50% and 85%, was missed."], "members": [{"member": "ammonia, as NH₃", "note": "[Mo(H₂O)₆]³⁺ + NH₃ ⇌ [Mo(NH₃)(H₂O)₅]³⁺ + H₂O.", "ωB97M-V": 8.0, "PBE0-D3(BJ)": 9.1, "r²SCAN-D4": 8.4, "LC-ωPBE-D3(BJ)": 9.0}, {"member": "hydroxylamine, as NH₂OH", "note": "[Mo(H₂O)₆]³⁺ + NH₂OH ⇌ [Mo(NH₂OH)(H₂O)₅]³⁺ + H₂O.", "ωB97M-V": 6.1, "PBE0-D3(BJ)": 7.4, "r²SCAN-D4": 7.7, "LC-ωPBE-D3(BJ)": 6.8}], "agreement": {"margin": 0.5, "all methods": {"on_each_member's_sign": {"agree": 2, "disagree": 0}, "on_each_pair's_order": {"agree": 1, "disagree": 0}}, "PBE0-D3(BJ) against ωB97M-V": {"on_each_member's_sign": {"agree": 2, "disagree": 0}, "on_each_pair's_order": {"agree": 1, "disagree": 0}, "mean_difference": 1.2, "mean_absolute_difference_as_percent_of_the_mean_size": 17.0, "mean_absolute_difference_in_changes_between_members_as_percent_of_their_mean_size": 10.5}, "r²SCAN-D4 against ωB97M-V": {"on_each_member's_sign": {"agree": 2, "disagree": 0}, "on_each_pair's_order": {"agree": 1, "disagree": 0}, "mean_difference": 1.0, "mean_absolute_difference_as_percent_of_the_mean_size": 14.2, "mean_absolute_difference_in_changes_between_members_as_percent_of_their_mean_size": 63.2}, "LC-ωPBE-D3(BJ) against ωB97M-V": {"on_each_member's_sign": {"agree": 2, "disagree": 0}, "on_each_pair's_order": {"agree": 1, "disagree": 0}, "mean_difference": 0.85, "mean_absolute_difference_as_percent_of_the_mean_size": 12.1, "mean_absolute_difference_in_changes_between_members_as_percent_of_their_mean_size": 15.8}}}, {"quantity": "the product's shortest bond from the centre to that ligand, in Å", "methods_and_checks": ["B3LYP-D4 in C-PCM water, with no outer waters. Each species' form was chosen by ωB97M-V, allowing for outer waters, and so needn't be its lowest without them, or in another method."], "members": [{"member": "ammonia, as NH₃", "note": "In [Mo(NH₃)(H₂O)₅]³⁺.", "B3LYP-D4": 2.18}, {"member": "hydroxylamine, as NH₂OH", "note": "In [Mo(NH₂OH)(H₂O)₅]³⁺.", "B3LYP-D4": 2.045}]}]}